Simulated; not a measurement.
{"property": "capture of carriers at a defect's level", "host": "monoclinic HfO₂", "formula": "HfO2", "space_group": "P2_1/c", "defect": "Ti on a site of Hf next to an interstitial F", "symbol": "Ti_Hf–F_i", "level": "(0/-1)", "method": "Every value is calculated by DFT, and not measured, in our plane-wave PAW DFT code. Each is under its method's name: the screened hybrid HSE06; DD-r²SCAN, which is r²SCAN with a share of 1/ε∞ = 0.22 of unscreened exact exchange; the middle-range hybrid HISS; or plain r²SCAN, whose gap is too narrow. The cell has 144 sites, on r²SCAN's lattice, with one mean-value k-point and smooth cutoffs centred on 510 eV (HSE06 and HISS) and 570 eV (DD-r²SCAN and r²SCAN). Each charge's start came from a search of many sites, shapes and spins in r²SCAN and HSE06, on an earlier build. HSE06 relaxed those starts. To find two states that a downhill path joins, one charge's structure is then given the other charge and relaxed. Each method relaxed both states at those spins, and followed each along the line through the minima, with closed shells kept unpolarised. Lower electronic states were searched for at both minima's structures, and not at the other points. The points take a looser SCF tolerance than the default, which moved a test's energy by under 0.2 meV. Where the carrier leaves its orbital on the defect, the difference of the two curves is extended as a straight line. Levels have Kumagai and Oba's correction (Phys. Rev. B 89, 195205), and count from that method's own band edges. The ions beyond the cell are added, as a second vibration that a point charge displaces, to the relaxation energies, Huang–Rhys factors, light, barriers and cross-sections. Cross-sections follow Alkauskas, Yan and Van de Walle (Phys. Rev. B 90, 075202), on each method's anharmonic curves. All take HSE06's electron–phonon coupling with the bands within 26 meV of the edge, uncorrected for the cell's charge, and a point charge's Sommerfeld factor at HSE06's harmonic mean mass. That analysis is by our own code. There is no spin–orbit coupling, dispersion term, vibrational entropy or narrowing of the gap by vibrations.", "lab_check": {"result": "This kind missed most of the marks that were set before it was compared with measurements. Only its levels passed. The figures are HSE06's, mostly for Si, Ge and GaN, and no gate oxide or silicon nitride was checked.", "levels": "Passed in HSE06 and DD-r²SCAN, and missed in the other two. 55 of 57 were found, and missed by 0.13 eV on average (10% of the gap), and by up to 0.67. DD-r²SCAN's missed by 0.13, HISS's by 0.18 and r²SCAN's by 0.28. Differences within a host missed by 0.14 eV, which is 90% of their mean size, though those over 0.2 eV had the right sign in 93% of pairs. The only three in oxides (Ga₂O₃ and ZnO) were all about 0.4 eV too shallow (34 to 71% of their depth). HSE06's gaps of GaN and AlN are 8% too narrow, and the other hybrids' 5 to 16% too wide. Oxides' gaps may be further off.", "relaxation_energies": "Missed. 20 were too large by 0.17 eV on average (53% of the measured mean), as an offset and not a factor, and the other hybrids' were larger still. In GaN about 0.07 eV of that comes from how the measured ones are defined. Changes within a host were good to 28%, and those over 0.1 eV had the right sign in 96% of pairs. Ten phonon energies were 37% too low, largely as they leave out the ions beyond the cell.", "light": "Missed. All 16 energies were too low, by 0.45 eV on average (17%; DD-r²SCAN's missed by 12% and HISS's by 11%) and by up to 1.3 in ZnO, though changes over 0.2 eV within a host all had the right sign. Ten widths in GaN were within 11% on average, but their order was unreliable.", "cross_sections": "Missed badly. 30 of 44 got a value. The 16 that release under three times their relaxation energy were off by a median factor of 10, and by up to 10⁵. The other 14 were off by a median factor of about 6,000, and by up to 10¹⁰ or more, nearly all too low, as were all 7 at attractive centres.", "barriers": "Missed. The cross-sections' own had a value for only 11, which missed by 0.02 eV on average, or as much as their size. Of the 16 classical barriers on the curves, 8 were under 0.1 eV, and the rest were 0.12 to 2.3 eV. So a high barrier or a small cross-section here doesn't show that the real capture is slow."}, "known_error": "A random sample, of 69 levels of 25 defects, was repeated in HSE06 in a cell about twice as large, at one k-point. In gaps over 2 eV the levels moved by 0.3% of the gap on average, the relaxation energies by 1.5% of their mean and the barriers by 5% of theirs. In narrower gaps those were 1.3%, 7% and 27%, the last mostly in a few cases. Cross-sections typically moved under twofold, but at worst by over 10⁵ (in Ge). By the later, fuller set of those repeats, about one in nine distances between the minima, and one in seven Huang–Rhys factors, moved by 10% or more. Searching 26 crossings in all coordinates changed their barriers by about 20% of their mean, and lowered 5 by over 0.1 eV. In a small cell, VASP's HSE06 repeated 172 sums of the two relaxation energies to 0.3% of their mean in the wider gaps, and to 0.5% in the narrower. In one more it ended in another electronic state, and was 55% higher. A barrier that rests on an extended curve is rough. Searching 61 defects again, with three times the random moves, found a lower state at 7 of their 183 stable charges (4%).", "definitions": "Q is the mass-weighted distance along the straight line from the higher charge's minimum (x = 0) to the lower's (x = 1). A charge's relaxation energy is its energy at the other's structure above its own minimum. Its phonon energy is from the cell's curvature along Q about that minimum, and its Huang–Rhys factor counts the phonons in its relaxation. A barrier on the curves is the least classical energy at which the two states meet, with the carrier at its band's edge. Tunnelling or a crossing off the line can make a real activation energy far lower, and a repulsive centre's field adds to it. Marcus's is (released − λ)²/4λ, for the mean relaxation energy λ, where the two are within twofold. A capture is inverted if it releases more than the final charge's relaxation energy. Light's energies are vertical ones, between the level and that band's edge. They're given where they lie in the gap and both charges keep the carrier on the defect, and don't show that it glows. A width is at half height, for a Gaussian. It takes one vibration along the line for all those in the cell, and so is narrower than they would give wherever soft and stiff ones both take part. A cross-section is for direct capture by many phonons alone, into one final structure, and is the coefficient over √(3kT/m), with the density-of-states mass. It leaves out capture through excited or hydrogen-like states, other vibrations, Auger capture and light, so a real one can be far larger. The carrier is taken to be in its band, though many oxides trap holes by themselves. A host's atom between the sites, with an empty site beside it, has sometimes just swung aside by about 1 Å, with its bonds whole. A small v is a vacancy.", "notes_with_values_in_HSE06_unless_they_name_another_method": ["In this host HSE06 traps a hole with no defect, about 0.11 eV from its band's edge. So a defect binds one only by as much as its level is deeper than that.", "Some of these results are doubtful; see the notes after them."], "band_gap_eV": {"HSE06": 5.72, "DD-r²SCAN": 6.58, "HISS": 6.58, "r²SCAN": 4.59}, "level_above_valence_band_eV": {"HSE06": 1.17, "DD-r²SCAN": 1.64, "HISS": 1.67, "r²SCAN": 0.54}, "distance_between_the_minima_u½Å": {"HSE06": 3.1, "DD-r²SCAN": 3.2, "HISS": 3.24, "r²SCAN": 2.94}, "longest_move_of_an_atom_Å": {"HSE06": 0.23, "DD-r²SCAN": 0.22, "HISS": 0.23, "r²SCAN": 0.21}, "part_of_each_relaxation_energy_from_ions_beyond_the_cell_eV": 0.28, "states": [{"charge": 0, "net_spin_μB": 1, "structure_in_HSE06": "One Ti lies on a 7-fold site of Hf, with 7 O at 1.92 to 2.29 Å. One F lies between the sites, with 5 O at 2.11 to 2.58 Å and 3 Hf at 2.24 to 2.38 Å. Those two atoms are 3.19 Å apart.", "relaxation_is_a_rough_one_from_an_extended_curve_in": "HSE06 and r²SCAN", "relaxation_energy_eV": {"HSE06": 1.43, "DD-r²SCAN": 1.5, "HISS": 1.63, "r²SCAN": 1.25}, "phonon_energy_meV": {"HSE06": 34, "DD-r²SCAN": 33, "HISS": 34, "r²SCAN": 32}, "Huang_Rhys_factor": {"HSE06": 38.0, "DD-r²SCAN": 40.0, "HISS": 43.0, "r²SCAN": 34.0}}, {"charge": -1, "net_spin_μB": 0, "structure_in_HSE06": "One Ti lies on a 7-fold site of Hf, with 7 O at 1.84 to 2.52 Å. One F lies between the sites, with 3 Hf at 2.18 to 2.35 Å and 6 O at 2.26 to 2.59 Å. Those two atoms are 3.34 Å apart.", "relaxation_energy_eV": {"HSE06": 1.73, "DD-r²SCAN": 1.76, "HISS": 1.82, "r²SCAN": 1.56}, "phonon_energy_meV": {"HSE06": 36, "DD-r²SCAN": 35, "HISS": 36, "r²SCAN": 35}, "Huang_Rhys_factor": {"HSE06": 44.0, "DD-r²SCAN": 45.0, "HISS": 47.0, "r²SCAN": 40.0}}], "electron_capture": {"reaction": "Ti_Hf–F_i(0) + e⁻ → Ti_Hf–F_i(-1)", "centre": "neutral", "energy_released_eV": {"HSE06": 4.55, "DD-r²SCAN": 4.94, "HISS": 4.91, "r²SCAN": 4.04}, "Marcus's_barrier_eV": {"HSE06": 1.39, "DD-r²SCAN": 1.69, "HISS": 1.47, "r²SCAN": 1.25}, "emitted_light_eV": {"HSE06": 2.82, "DD-r²SCAN": 3.18, "HISS": 3.09, "r²SCAN": 2.49}, "its_width_at_0_K_eV": {"HSE06": 0.65, "DD-r²SCAN": 0.65, "HISS": 0.66, "r²SCAN": 0.63}, "absorbed_light_that_frees_the_carrier_eV": {"DD-r²SCAN": 6.43, "HISS": 6.54}, "direct_multiphonon_cross_section_at_300_K_cm²": {"HSE06": "under 1e-24", "DD-r²SCAN": "under 1e-24", "HISS": "under 1e-24", "r²SCAN": "under 1e-24"}, "in_HSE06": {"coupling_eV_per_u½Å": 0.0076, "coupling_taken_at": "Ti_Hf–F_i(0)", "Sommerfeld_factor_at_300_K": 1.0}}, "hole_capture": {"reaction": "Ti_Hf–F_i(-1) + h⁺ → Ti_Hf–F_i(0)", "centre": "attractive", "energy_released_eV": {"HSE06": 1.17, "DD-r²SCAN": 1.64, "HISS": 1.67, "r²SCAN": 0.54}, "barrier_rests_on_an_extended_curve_in": "HSE06, DD-r²SCAN and r²SCAN", "barrier_on_the_curves_eV": {"HSE06": 0.01, "DD-r²SCAN": 0.01, "HISS": 0.0}, "Marcus's_barrier_eV": {"HSE06": 0.03, "DD-r²SCAN": 0.0, "HISS": 0.0, "r²SCAN": 0.13}, "emitted_light_eV": {"DD-r²SCAN": 0.15}, "absorbed_light_that_frees_the_carrier_eV": {"HSE06": 2.9, "DD-r²SCAN": 3.4, "HISS": 3.49, "r²SCAN": 2.1}, "doubts_on_the_cross_section": "A value over 1.4e-14 cm² passes what s-wave scattering allows at 300 K, so it only shows that the capture is very fast.", "direct_multiphonon_cross_section_at_300_K_cm²": {"HSE06": 1.8e-13, "DD-r²SCAN": 3.3e-13, "HISS": 3.4e-13, "r²SCAN": 5.1e-15}, "its_range_among_the_hybrids_in_decades": 0.3, "in_HSE06": {"coupling_eV_per_u½Å": 0.025, "coupling_taken_at": "Ti_Hf–F_i(0)", "Sommerfeld_factor_at_300_K": 15.0, "coefficient_at_300_K_cm³_per_s": 1.2e-06, "cross_section_cm²": {"150 K": 3.8e-13, "450 K": 1.1e-13}, "its_activation_energy_near_300_K_eV": -0.03}}, "agreement_between_methods": {"the_level_lies": {"in the gap's lower half": "HSE06, DD-r²SCAN, HISS and r²SCAN"}, "the_lower_barrier_on_the_curves_is": {"the hole's": "HSE06, DD-r²SCAN, HISS and r²SCAN"}, "the_electron's_capture_is": {"inverted": "HSE06, DD-r²SCAN, HISS and r²SCAN"}, "the_hole's_capture_is": {"not inverted": "HSE06 and r²SCAN", "inverted": "DD-r²SCAN and HISS"}, "range_of_λ_among_the_hybrids_as_percent_of_its_mean": 9}, "atoms_in_HSE06": {"orbital_that_takes_the_carrier": "By Löwdin's projections at x = 0.5 and one k-point, which can make like atoms differ, it has 59% on O5 (mostly p), 18% on O1 (mostly p) and 7% on F1 (mostly p), and 2% on the half of the atoms that is furthest from the defect.", "bonds_and_near_distances_that_change_most_Å_from_0_to_-1": ["O1–O5 2.14 → 2.39", "O7–Ti1 2.289 → 2.525", "Hf3–F1 2.381 → 2.180", "O3–Ti1 2.008 → 2.184", "O5–Ti1 2.072 → 1.936", "Hf1–O5 2.210 → 2.080", "Hf1–O10 2.203 → 2.324"], "columns": "atom | place at x = 0, in Å from the defect's middle | move to x = 1, in Å | moments at x = 0 and 1, in μB | Bader charges likewise", "nearest_atoms": ["F1 | -0.16 0.04 -1.59 | 0.05 -0.12 -0.19 | 0.08 0.00 | -0.78 -0.82", "Ti1 | 0.16 -0.04 1.59 | -0.14 0.15 -0.03 | -0.02 0.00 | 2.43 2.41", "O1 | -1.04 1.31 2.25 | -0.05 -0.01 0.17 | 0.21 0.00 | -1.17 -1.25", "O2 | -1.41 -1.12 1.20 | -0.01 0.02 0.01 | 0.00 0.00 | -1.30 -1.30", "O5 | -0.84 1.04 0.13 | 0.01 -0.03 -0.07 | 0.66 0.00 | -0.87 -1.27", "O6 | 1.25 0.97 3.11 | 0.00 0.04 0.01 | 0.00 0.00 | -1.37 -1.38", "Hf1 | 0.57 2.12 -1.19 | -0.05 -0.08 0.04 | 0.01 0.00 | 2.79 2.78", "O7 | 1.20 -1.60 0.29 | 0.05 -0.05 -0.05 | 0.00 0.00 | -1.38 -1.38", "Hf2 | -2.22 -0.48 -0.67 | 0.08 0.04 -0.01 | 0.01 0.00 | 2.80 2.79", "O8 | -0.03 1.71 -3.25 | 0.00 0.01 0.00 | 0.00 0.00 | -1.34 -1.35", "Hf3 | 0.96 -0.04 -3.69 | -0.01 -0.02 0.00 | 0.00 0.00 | 2.79 2.79", "O9 | -1.25 -2.15 -1.33 | -0.01 -0.02 0.01 | 0.00 0.00 | -1.35 -1.35", "O10 | 1.67 3.67 -2.32 | 0.01 0.01 -0.01 | 0.00 0.00 | -1.40 -1.40"]}, "curves_in_HSE06": {"columns": "x | Q in u½Å | the cell's energy in eV above its own minimum, of Ti_Hf–F_i(0) | of Ti_Hf–F_i(-1). Brackets mark a point that the curve leaves out, as one charge's electrons are changing their state there or before it, and a dash one that wasn't obtained.", "points": ["-1.33 | -4.13 | 2.616 | (7.602)", "-0.99 | -3.09 | 1.414 | 5.703", "-0.67 | -2.07 | 0.612 | 3.998", "-0.34 | -1.04 | 0.151 | 2.571", "0.00 | 0.00 | 0.000 | 1.444", "0.25 | 0.78 | 0.079 | 0.814", "0.50 | 1.55 | 0.305 | 0.363", "0.75 | 2.33 | 0.657 | 0.091", "1.00 | 3.10 | (1.026) | 0.000", "1.31 | 4.07 | (1.158) | 0.143", "1.64 | 5.07 | (1.597) | 0.605", "1.96 | 6.09 | (2.373) | 1.407", "2.30 | 7.13 | (3.547) | 2.610"]}, "host_crystal": {"primitive_cell_Å": ["5.1136 0.0000 -0.0068", "0.0000 5.1816 0.0000", "-0.8647 0.0000 5.2237"], "supercell_matrix": [[-1, 2, -1], [1, 2, 1], [2, -1, -1]], "nearest_image_Å": 12.4, "means_over_directions_in_r²SCAN": {"optical_permittivity": 4.55, "static_permittivity": 17.6, "mean_longitudinal_optical_phonon_meV": 83}, "masses_of_one_band_and_valley_in_HSE06": {"electron": {"density_of_states": 1.6, "harmonic_mean": 1.3}, "hole": {"density_of_states": 3.1, "harmonic_mean": 2.7}}}, "notes_on_the_results": {"notes_with_values_in_HSE06_unless_they_name_another_method": ["This Ti_Hf–F_i(0) lies 0.17 eV above the lowest that was found at that charge, and so is metastable. The level between the two charges' lowest states is at 1.34 eV from the valence band's edge."]}, "run_times": ["HSE06 relaxation and search for lower electronic states in our DFT code, 4 runs (145 atoms): 28 to 55 s each on one H100.", "HSE06 in our DFT code: both charges' relaxations, the points of both curves, and the searches for lower electronic states (145 atoms): 279 s on one H100.", "HSE06 relaxation of the perfect supercell, and band edges in the primitive cell, in our DFT code (144 atoms): 19 s on one H200.", "HSE06 electron–phonon couplings with the band edges in our DFT code (145 atoms): 155 s on one H100.", "DD-r²SCAN in our DFT code: both charges' relaxations, the points of both curves, and the searches for lower electronic states (145 atoms): 316 s on one H100.", "DD-r²SCAN relaxation of the perfect supercell, and band edges in the primitive cell, in our DFT code (144 atoms): 26 s on one H200.", "HISS in our DFT code: both charges' relaxations, the points of both curves, and the searches for lower electronic states (145 atoms): 336 s on one H100.", "HISS relaxation of the perfect supercell, and band edges in the primitive cell, in our DFT code (144 atoms): 49 s on one H200.", "r²SCAN in our DFT code: both charges' relaxations, the points of both curves, and the searches for lower electronic states (145 atoms): 1,219 s on 32 vCPUs (Intel Xeon 6975P-C).", "r²SCAN relaxation of the perfect supercell, and band edges in the primitive cell, in our DFT code (144 atoms): 21 s on 32 vCPUs (AMD EPYC)."]}